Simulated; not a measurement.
{"formula": "LaYIrO6", "space_group": "P-31c", "property": "altermagnetism and spin splitting", "method": {"name": "r²SCAN", "program": "dft", "known_error": "Its classing of a given order agreed with a second analysis for all 137 antiferromagnets in our tests, so it is as sure as the calculated order and structure."}, "notes": ["These values belong to the calculated collinear order, which may well not be the real one, and another order would have others.", "The values leave out spin–orbit coupling.", "The remaining notes are on the crystal's structure and ground state.", "With spin–orbit coupling a gap in r²SCAN is usually too narrow, so it needn't be nearer the real one than the gap without.", "The magnetic orders were compared without spin–orbit coupling, which is strong on Ir, and can change which is lowest.", "r²SCAN can choose the wrong magnetic order, or give one to a crystal that really has none."], "caution": "The crystal's structure or ground state is in some doubt; see the notes after the results.", "structure": {"cell": {"a": 5.516, "c": 10.064}, "sites": [["La", "2b", 0, 0, 0], ["Y", "2c", "1/3", "2/3", 0.25], ["Ir", "2d", "2/3", "1/3", 0.25], ["O", "12i", 0.0428, 0.3803, 0.6409]], "relaxed_in": "r²SCAN", "starting_structure": "a calculated one from the Alexandria database"}, "values": {"is_altermagnet": false, "largest_spin_moment_within_a_sphere_μB": 1.16}, "ground_state": {"method": "r²SCAN", "program": "dft", "energy_above_hull_meV_per_atom": 64, "magnetic_order": "antiferromagnetic"}, "notes_on_the_results": {"notes": ["In the calculated order, spins are opposed in 2/3 of the Ir–Ir pairs at 5.52 Å and in 2/3 at 5.96 Å. The real crystal's pattern can be another.", "It isn't an altermagnet, since a translation takes one spin's atoms to the other's, which makes the two spins' bands the same at every k-point. None of the orders that were searched is one.", "The remaining notes are on the crystal's structure and ground state.", "The ground state's band edges weren't searched for again with spin–orbit coupling, so its gap with that may be too wide.", "Without a U, the gap in r²SCAN of a compound with moments on an open d shell can be several times too narrow."]}}